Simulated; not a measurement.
{"formula": "Nb11Co4Ir9", "space_group": "Cmmm", "property": "orbital make-up of the electronic states", "method": {"name": "r²SCAN, with Löwdin's projections of the states", "program": "our DFT code", "known_error": "In our tests on 61 crystals, our DFT code and VASP agreed within 0.05 eV on a centre and 1 point on a share nine times in ten, but another choice of orbitals often changes a share by 10 to 60% of itself, and typically moves a centre by 0.1 eV, or by 0.3 for an early metal's d and 0.7 for a metal's p."}, "notes": ["Our DFT code projects the states on free atoms' orbitals, made orthogonal by Löwdin's method, and our own script averages over energy, so counts and shares are approximate.", "A shell's centre is the mean energy of the middle 80% of its filled states, over all its element's atoms, and its marks are the means around their 10% and 90% points. Its count includes its share of the bonds, so a formally empty shell has one too.", "Energies are from the Fermi level, and states are counted down to −12 eV, or −17 for Nb 4d. A shell may have gaps between its marks, so its centre is a mean and needn't be a level. Weight in a distant band can pull a mark far out, and the centre too.", "Densities of states are of both spins, and are converged to about 5%, except beside narrow peaks and in dips. Those at the Fermi level are averaged over about 0.1 eV, so beside a steep edge they take in its tail.", "The rest of the states lies in shells that aren't named, such as most elements' outer s, or in no orbital, as between the atoms. Most metals' empty p shells aren't projected on, so their neighbours' counts and shares take in part of that weight.", "These states are calculated without spin–orbit coupling, which would split Ir 5d.", "The remaining notes are on the crystal's structure and ground state.", "r²SCAN puts the magnetic metals Cr, Fe and Co too low in energy beside many of their compounds, so one that has been made can seem unstable, most of all where that element is among its competing phases.", "r²SCAN can give a metal moments that are too large, or that the real one lacks, and can choose the wrong order."], "structure": {"cell": {"a": 12.14, "b": 20.104, "c": 2.979}, "sites": [["Nb", "2a", 0, 0, 0], ["Nb", "4g", 0.2954, 0, 0], ["Nb", "4i", 0, 0.1727, 0], ["Nb", "4i", 0, 0.3732, 0], ["Nb", "8p", 0.2215, 0.1721, 0], ["Co", "8q", 0.1566, 0.4041, 0.5], ["Ir", "2c", 0.5, 0, 0.5], ["Ir", "8q", 0.1155, 0.2719, 0.5], ["Ir", "8q", 0.129, 0.0741, 0.5]], "relaxed_in": "r²SCAN", "starting_structure": "a calculated one from the Alexandria database"}, "values": {"filled_shells": {"Nb 4d": {"electrons_per_atom": 4.2, "centre_eV": -3.03, "lower_mark_eV": -5.6, "upper_mark_eV": -0.6}, "Co 3d": {"electrons_per_atom": 7.8, "centre_eV": -2.31, "lower_mark_eV": -4.2, "upper_mark_eV": -0.9}, "Ir 5d": {"electrons_per_atom": 7.9, "centre_eV": -3.46, "lower_mark_eV": -5.3, "upper_mark_eV": -1.3}}, "states_at_the_fermi_level_per_eV_per_atom": 0.47, "mean_states_per_eV_per_atom_in_ranges_from_the_fermi_level": {"−1.5 to 0 eV": 0.86, "−0.3 to 0 eV": 0.5, "0 to 0.3 eV": 0.48, "0 to 1.5 eV": 0.8}, "shares_at_the_fermi_level_percent": {"Nb 4d": 46, "Ir 5d": 23, "Co 3d": 16, "the rest": 15}, "states_at_the_fermi_level_per_eV_per_atom_of_its_element": {"Nb 4d": 0.47, "Co 3d": 0.45, "Ir 5d": 0.28}}, "ground_state": {"method": "r²SCAN", "program": "our DFT code", "energy_above_hull_meV_per_atom": 25, "magnetic_order": "antiferromagnetic"}, "notes_on_the_results": {"notes": ["Within 1.5 eV of the Fermi level the density of states, per eV and atom and averaged over about 0.1 eV, is highest (1.22) at the lower end of that range. Within 1.5 eV of the Fermi level it is lowest (0.45) at −0.05 eV."]}, "run_times": {"this_property": ["Our DFT code, r²SCAN single point with density of states (48 atoms, 108 k-points, 528-point k-mesh for the density of states, spin-polarised): 19 min on 16 vCPUs (Intel Xeon)."]}}